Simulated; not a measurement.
{"formula": "C12H16Cl2CuN4O4", "space_group": "P2_1/c", "property": "refractive index and optical absorption", "method": {"name": "r²SCAN+rVV10 by independent particles, moved to HSE06's gap, without excitons, local fields, phonons or spin–orbit coupling", "program": "dft", "known_error": "We have no test on magnets, and in our tests on 54 other crystals with direct gaps over 1.2 eV, it missed the refractive index measured below the gap by 3% on average."}, "notes": ["The onsets share the error of HSE06's gap. In our tests on nine magnetic oxides of copper, HSE06's gap was always wider than the measured one, by 1.4 eV on average.", "The remaining notes are on the crystal's structure and ground state.", "r²SCAN binds monovalent Cu in oxides too weakly against divalent Cu and the metal, by about 0.1 eV for each Cu atom in our test against measurement. So it makes Cu₂O unstable against CuO and Cu, though the real one is stable.", "Without a U, the gap in r²SCAN+rVV10 of a compound with moments on an open d shell can be several times too narrow.", "r²SCAN+rVV10 can choose the wrong magnetic order, or give one to a crystal that really has none."], "caution": "Some of these results are doubtful; see the notes after them.", "structure": {"cell": {"a": 6.162, "b": 9.989, "c": 13.409, "beta": 111.77}, "sites": [["N", "4e", 0.214, 0.1403, 0.0785], ["N", "4e", 0.2717, 0.635, 1.0002], ["H", "4e", 0.0045, 0.0105, 0.7814], ["H", "4e", 0.1166, 0.1459, 0.838], ["H", "4e", 0.1463, 0.0389, 0.6379], ["H", "4e", 0.2124, 0.5508, 0.9552], ["H", "4e", 0.2356, 0.7162, 0.2669], ["H", "4e", 0.4455, 0.6398, 0.0479], ["H", "4e", 0.4263, 0.5649, 0.7603], ["H", "4e", 0.4797, 0.5318, 0.3772], ["Cu", "2a", 0, 0, 0], ["C", "4e", 0.1092, 0.2421, 0.5802], ["C", "4e", 0.1439, 0.744, 0.9888], ["C", "4e", 0.2328, 0.1334, 0.6376], ["C", "4e", 0.4216, 0.7312, 0.3095], ["C", "4e", 0.4435, 0.127, 0.1304], ["C", "4e", 0.4713, 0.1479, 0.6945], ["O", "4e", 0.1044, 0.0503, 0.8494], ["O", "4e", 0.2292, 0.649, 0.5366], ["Cl", "4e", 0.1765, 0.1297, 0.3506]], "relaxed_in": "r²SCAN+rVV10", "starting_structure": "a measured one from the Crystallography Open Database"}, "values": {"refractive_index_at_long_wavelengths": 1.68, "electronic_permittivity": 2.83, "refractive_index_at_589_nm": 1.71, "refractive_index_at_589_nm_by_polarisation": {"at 12° from c": 1.52, "along b": 1.79, "at 34° from a": 1.8}, "birefringence_at_long_wavelengths": 0.266, "birefringence_at_589_nm": 0.284, "abbe_number": 40, "onset_of_direct_absorption_at_1_per_μm_eV": 5.39, "onset_above_band_gap_eV": 1.19, "onset_of_direct_absorption_at_10_per_μm_eV": 6.01, "direct_absorption_at_589_nm_per_μm": 0, "efficiency_of_an_ideal_solar_cell_0.5_μm_thick_by_direct_absorption_percent": 0.0}, "ground_state": {"method": "r²SCAN+rVV10", "program": "dft", "energy_above_hull_meV_per_atom": 174, "magnetic_order": "ferromagnetic", "kind_of_order_is_decided_in_this_method": false}, "notes_on_the_results": {"notes": ["Every transition is moved up by 2.46 eV, which makes the least direct gap 4.24 eV, as in HSE06. The band gap in HSE06 is 4.20 eV, and without phonons nothing is absorbed between the two.", "The transition across r²SCAN+rVV10's least direct gap, at Γ, is forbidden or nearly so: its Kane energy 2|p|²/m is under 0.01 eV. The first transition at that point whose mean Kane energy is 1 eV or more lies 2.02 eV higher.", "Direct absorption that is under 1 per μm, but can still matter in a thick piece, begins at the least direct gap of 4.24 eV.", "Some polarisation reaches 1 per μm at 4.78 eV, but from 5.17 to 5.33 eV none does, and only at 5.56 eV do they all. The first polarisation lies at 15° from c and the last nearly perpendicular to the bc plane, 66° apart. In between, the strongest absorption falls back to 0.37 per μm, at 5.30 eV.", "Up to 11 eV, the mean ε₂, smoothed by 0.1 eV, has peaks of 4.3 at 6.9 eV, 3.0 at 7.8 eV, 1.1 at 8.8 eV and 1.9 at 10.2 eV.", "The shift exceeds the gap that it corrects, so the strength of the absorption near the edge is uncertain. Where that absorption is strong, the index is uncertain too, even at long wavelengths. In a magnet one shift for all transitions is crude, and those within an ion's own shell, which colour many such crystals, are missing. Local fields, which are strong in a molecule or a molecular ion, would lower the index most along its bonds, and can halve the birefringence, though they hardly changed a carbonate's.", "A weaker band lies below the main absorption, and the onset at 1 per μm may be either's.", "The remaining notes are on the crystal's structure and ground state.", "Its volume ends 5% smaller than in the measured structure from which it began. The calculation leaves out thermal and zero-point expansion.", "The magnetic order is undecided, since the lowest states are too close to rank with confidence."]}, "run_times": {"this_property": ["HSE06 single point with band energies (78 atoms, 18 k-points, bands at 7 k-points, spin-polarised): 1.7 min on 32 vCPUs (Intel Xeon).", "r²SCAN+rVV10 single point with independent-particle optics (78 atoms, 60 k-points, 30-point k-mesh for the optics, 329 bands, k·p interpolation between the k-points, spin-polarised): 69 s on 16 vCPUs (AMD EPYC).", "r²SCAN+rVV10 single point with independent-particle optics (78 atoms, 60 k-points, 1 k-point for the optics, 101 empty bands, spin-polarised): 2.6 min on 16 vCPUs (Intel Xeon).", "Together these used 1.9 vCPU-hours."]}}